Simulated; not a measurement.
{"formula": "CaAu4Zn2Al", "space_group": "R-3m", "property": "orbital make-up of the electronic states", "method": {"name": "r²SCAN, with Löwdin's projections of the states", "program": "our DFT code", "known_error": "In our tests on 61 crystals, our DFT code and VASP agreed within 0.05 eV on a centre and 1 point on a share nine times in ten, but another choice of orbitals often changes a share by 10 to 60% of itself, and typically moves a centre by 0.1 eV, or by 0.3 for an early metal's d and 0.7 for a metal's p."}, "notes": ["Our DFT code projects the states on free atoms' orbitals, made orthogonal by Löwdin's method, and our own script averages over energy, so counts and shares are approximate.", "A shell's centre is the mean energy of the middle 80% of its filled states, over all its element's atoms, and its marks are the means around their 10% and 90% points. Its count includes its share of the bonds, so a formally empty shell has one too.", "In our tests against measurement (in arXiv:1505.05245 and arXiv:2007.11150), r²SCAN put the d states of Zn and Cd 1.6 to 3.2 eV too high.", "Energies are from the Fermi level, and states are counted down to −12 eV, or −17 for Zn 3d and Al 3p. A shell may have gaps between its marks, so its centre is a mean and needn't be a level. Weight in a distant band can pull a mark far out, and the centre too.", "Densities of states are of both spins, and are converged to about 5%, except beside narrow peaks and in dips. Those at the Fermi level are averaged over about 0.1 eV, so beside a steep edge they take in its tail.", "The empty d shell of Ca is projected on for the shares, and not for the counts.", "The d shell of Ca is wide enough to take in part of the neighbours' states, so its weight at the Fermi level can be too high.", "These states are calculated without spin–orbit coupling, which would split Au 5d."], "caution": "Some of these results are doubtful; see the notes after them.", "structure": {"cell": {"a": 4.428, "c": 26.064}, "sites": [["Ca", "3a", 0, 0, 0], ["Au", "6c", 0, 0, 0.1351], ["Au", "6c", 0, 0, 0.4005], ["Zn", "6c", 0, 0, 0.2477], ["Al", "3b", 0, 0, 0.5]], "relaxed_in": "r²SCAN", "starting_structure": "a calculated one from the Alexandria database"}, "values": {"filled_shells": {"Au 5d": {"electrons_per_atom": 9.7, "centre_eV": -5.13, "lower_mark_eV": -6.8, "upper_mark_eV": -3.8}, "Zn 3d": {"electrons_per_atom": 10.0, "centre_eV": -7.67, "lower_mark_eV": -7.9, "upper_mark_eV": -6.6}, "Al 3p": {"electrons_per_atom": 2.7, "centre_eV": -4.65, "lower_mark_eV": -8.2, "upper_mark_eV": -0.7}}, "states_at_the_fermi_level_per_eV_per_atom": 0.32, "mean_states_per_eV_per_atom_in_ranges_from_the_fermi_level": {"−1.5 to 0 eV": 0.31, "−0.3 to 0 eV": 0.31, "0 to 0.3 eV": 0.31, "0 to 1.5 eV": 0.32}, "shares_at_the_fermi_level_percent": {"Ca 3d": 18, "Al 3p": 16, "Au 5d": 12, "Zn 3d": 1, "the rest": 55}, "states_at_the_fermi_level_per_eV_per_atom_of_its_element": {"Ca 3d": 0.45, "Au 5d": 0.073, "Zn 3d": 0.007, "Al 3p": 0.4}}, "ground_state": {"method": "r²SCAN", "program": "our DFT code", "energy_above_hull_meV_per_atom": 78, "magnetic_order": "none"}, "notes_on_the_results": {"notes": ["Within 1.5 eV of the Fermi level the density of states, per eV and atom and averaged over about 0.1 eV, is highest (0.41) at +1.30 eV. Within 1.5 eV of the Fermi level it is lowest (0.28) at −0.60 eV.", "The rest of the states lies in shells that aren't named, such as most elements' outer s, or in no orbital, as between the atoms. At the Fermi level it is so large that the named shells are a poor description. Most metals' empty p shells aren't projected on, so their neighbours' counts and shares take in part of that weight."]}, "run_times": {"this_property": ["Our DFT code, r²SCAN single point with density of states, 2 runs (8 atoms, 9×9×9 k-mesh, 17×17×17 k-mesh for the density of states): 27 to 31 s each on 16 vCPUs (AMD EPYC).", "Of these, the runs added for the analysis of the shells (methods run: r²SCAN) used 8.3 vCPU-minutes.", "Of these, the runs added for the analysis of the Fermi level (methods run: r²SCAN) used 7.2 vCPU-minutes.", "A calculation may also rest on runs that weren't added for it."]}}